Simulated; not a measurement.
{"formula": "C12H8BrCuN2", "space_group": "P-1", "property": "Bader charges", "method": {"name": "r²SCAN+rVV10, with Bader's analysis of the density", "program": "our DFT code", "known_error": "In our tests on over 100 crystals, our DFT code's and VASP's mean charges of an element differed by 0.01 e in the median, and by about 0.3 e at most, in perchlorates, where our DFT code's match a calculation with all the electrons."}, "notes": ["Sites are numbered by element in the order of the structure's list, and are given only where an element's atoms differ by 0.05 e or more.", "A Bader charge is not an oxidation state: in a salt it's usually smaller, and in an alloy it also counts how the atoms share the space.", "Our own script averages the atoms' charges, and gives any maximum of the density on a bond between two like atoms of a non-metal or metalloid to those atoms.", "The remaining notes are on the crystal's structure and ground state.", "r²SCAN+rVV10 puts Cu's and Ag's filled d levels too high, so such a compound's gap is typically 0.6 to 1.1 eV too narrow, and can close."], "structure": {"cell": {"a": 7.119, "b": 8.788, "c": 9.349, "alpha": 83.82, "beta": 82.63, "gamma": 71.26}, "sites": [["N", "2i", 0.1564, 0.3456, 0.2699], ["N", "2i", 0.3148, 0.1987, 0.9267], ["H", "2i", 0.0716, 0.7546, 0.6975], ["H", "2i", 0.129, 0.0572, 0.9633], ["H", "2i", 0.1581, 0.3128, 0.6864], ["H", "2i", 0.3055, 0.8745, 0.7703], ["H", "2i", 0.3866, 0.4432, 0.2574], ["H", "2i", 0.4053, 0.0697, 0.3848], ["H", "2i", 0.4004, 0.4214, 0.5252], ["H", "2i", 0.4786, 0.6788, 0.121], ["Cu", "2i", 0.1529, 0.356, 0.0611], ["C", "2i", 0.0278, 0.2654, 0.5067], ["C", "2i", 0.032, 0.2815, 0.356], ["C", "2i", 0.1177, 0.7935, 0.4101], ["C", "2i", 0.162, 0.3182, 0.5699], ["C", "2i", 0.2521, 0.8348, 0.3421], ["C", "2i", 0.2591, 0.0733, 0.8978], ["C", "2i", 0.2873, 0.3934, 0.3314], ["C", "2i", 0.294, 0.3805, 0.4798], ["C", "2i", 0.3571, 0.9735, 0.7884], ["C", "2i", 0.4156, 0.8727, 0.262], ["C", "2i", 0.4772, 0.2221, 0.8506], ["C", "2i", 0.481, 0.9979, 0.2951], ["Br", "2i", 0.2043, 0.6211, 0.9665]], "relaxed_in": "r²SCAN+rVV10", "starting_structure": "a measured one from the Crystallography Open Database"}, "values": {"mean_charges_e": {"N": -1.32, "H": 0.09, "Cu": 0.68, "C": 0.16, "Br": -0.65}, "charges_of_unlike_sites_e": {"H1": 0.1, "H2": 0.08, "H3": 0.1, "H4": 0.09, "H5": 0.1, "H6": 0.08, "H7": 0.06, "H8": 0.12, "C1": 0.09, "C2": 0.55, "C3": -0.17, "C4": -0.02, "C5": -0.19, "C6": 0.51, "C7": 0.51, "C8": -0.02, "C9": -0.01, "C10": 0.09, "C11": 0.54, "C12": -0.02}, "mean_basin_volumes_Å3": {"N": 12.9, "H": 6.5, "Cu": 14.6, "C": 11.0, "Br": 38.5}}, "ground_state": {"method": "r²SCAN+rVV10", "program": "our DFT code", "energy_above_hull_meV_per_atom": 307, "magnetic_order": "none"}, "notes_on_the_results": {"notes": ["The basins leave out 4% of the cell, where the density is under 0.001 electrons per bohr³.", "The remaining notes are on the crystal's structure and ground state.", "Its volume ends 5% smaller than in the measured structure from which it began. The calculation leaves out thermal and zero-point expansion."]}, "run_times": {"this_property": ["Our DFT code, r²SCAN+rVV10 single point with Bader charges (48 atoms, 72 k-points): 31 s on 16 vCPUs (AMD EPYC)."]}}